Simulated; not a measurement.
{"material": "amorphous Sn₅₂Ga₂₄Zn₂₄ oxide", "family": "amorphous oxide semiconductors", "design": {"base": "Sn", "second": "Ga", "second_percent": 24, "third": "Zn", "third_percent": 24, "fourth": null, "fourth_percent": 0}, "nominal_atomic_percent": {"Ga": 9.09, "O": 62.12, "Sn": 19.7, "Zn": 9.09}, "method": "One cell of this glass, which learned potentials quenched from the melt and DFT then relaxed. One cell's values scatter about the glass's. Springs kept the hot anions from pairing. So fast a quench leaves more disorder than a real glass has, and the composition may really crystallise or unmix. VASP then calculated the cells in r²SCAN+rVV10 at one k-point, without spin. A cell counts as relaxed if no force is over 0.15 eV/Å. A learned potential proposes how the ions follow a strain or a field, and directions in which it slides are pinned. That can leave one cell's modulus a fifth too high. The moduli are Voigt's averages, an upper bound. Neighbours are counted within 1.32 times the cation's usual distance to its three nearest anions, and their means are over the cations. The mean bond length averages each kind of bond's median. The formation energy is from the elements' crystals and molecules, whose runs had their own cutoff and k-meshes, with no correction. The electrons' responses are plain r²SCAN's. ε∞ is from our DFT code, by perturbation theory on a 3×3×3 mesh, with the cells as VASP had relaxed them. The ions' part of κ is VASP's, with Born charges from a finite field at one k-point. The spectrum is VASP's, of independent electrons on a 3×3×3 mesh, with the empty bands raised by HSE06's shift. Tauc's line is fitted where α is 30,000 to 200,000 per cm, and no gap is given where it ends well below the cells' lowest transitions. The index is at 633 nm, from our DFT code's ε∞, with that spectrum's dispersion.", "check_against_measurements": {"summary": "Against measurements on dense films and bulk glasses of oxides and oxynitrides, this method's mean error, and its root-mean-square error in a change, were: density 1% low and 5% (45 cases); Young's modulus 18% low and 21% (29 cases); index 1% high and 3% (34 cases); dielectric constant κ 3% low and 37% (76 cases); Tauc gap 13% low and 23% (31 cases, and 1 with no value). Over amorphous materials of all sorts, they were 1% high and 2% for 50 bond lengths, and 1% high and 13% for 53 coordination numbers. No formation energy or thermal conductivity was compared. Those cases had ε∞ from VASP's finite field at one k-point, so the index and κ with our DFT code's ε∞ haven't been compared with measurements.", "properties": {"density": {"bar": "met", "least_change_taken_as_resolved": "12%"}, "Young's modulus": {"bar": "missed, with an error in a change of 21% (23% among films), against a bar of 11% and 64% for predicting no change", "least_change_taken_as_resolved": "26%"}, "refractive index": {"bar": "missed, with an error in a change of 4.1% among films, against a bar of 3.5% and 19% for predicting no change", "least_change_taken_as_resolved": "7%"}, "dielectric constant κ": {"bar": "missed, with an error in a change of 37% (45% among films), against a bar of 15% and 90% for predicting no change", "least_change_taken_as_resolved": "57%"}, "mean bond length": {"bar": "missed, with an error in a change of 2.7% among films, against a bar of 2% and 22% for predicting no change", "least_change_taken_as_resolved": "4%"}, "mean coordination number": {"bar": "missed, with an error in a change of 13% (15% among films), against a bar of 10% and 69% for predicting no change", "least_change_taken_as_resolved": "17%"}}}, "atoms_in_the_cell": {"Ga": 8, "O": 61, "Sn": 20, "Zn": 9}, "density_g_per_cm3": 6.143, "youngs_modulus_gpa": 119.767, "mean_coordination": 5.162, "mean_bond_length_angstrom": 2.022, "formation_energy_ev_per_atom": -1.758, "static_dielectric_constant": 13.676, "refractive_index": 2.079, "bulk_modulus_gpa": 114.12, "shear_modulus_gpa": 45.192, "electronic_dielectric_constant": 4.127, "hse06_gap_between_levels_at_gamma_ev": 2.488, "failures": [], "structure_from_the_learned_potential": {"cubic_cell_side_angstrom": 10.683, "positions_angstrom": {"Ga": [[2.545, 7.258, 9.742], [1.654, 0.276, 4.738], [7.871, 1.848, 7.567], [3.539, 2.838, 7.659], [10.614, 9.141, 9.386], [4.046, 8.159, 1.663], [7.597, 8.034, 6.142], [3.875, 5.472, 1.859]], "O": [[0.492, 3.341, 6.309], [2.886, 1.539, 4.025], [7.854, 7.718, 1.657], [7.294, 3.554, 7.13], [0.583, 2.858, 2.903], [7.965, 10.517, 3.359], [1.662, 9.177, 5.392], [3.116, 4.484, 6.72], [5.456, 4.484, 5.136], [10.035, 4.919, 8.207], [4.929, 10.248, 3.702], [9.325, 1.658, 1.381], [4.646, 1.984, 1.302], [0.332, 6.511, 1.151], [8.805, 2.482, 4.281], [4.149, 9.961, 6.672], [10.625, 0.621, 4.172], [9.371, 2.223, 8.947], [9.518, 7.656, 9.75], [1.716, 0.86, 6.559], [6.108, 2.272, 3.434], [0.536, 5.297, 3.703], [10.086, 9.608, 1.781], [7.369, 4.585, 3.009], [9.064, 9.247, 5.372], [4.573, 5.641, 8.541], [3.31, 4.754, 3.467], [6.185, 8.11, 9.724], [1.215, 6.363, 6.018], [9.096, 10.078, 9.831], [1.768, 3.042, 8.55], [9.097, 7.127, 6.755], [5.473, 4.96, 0.903], [2.543, 4.493, 0.909], [10.229, 4.143, 0.375], [1.16, 0.083, 8.952], [4.241, 2.76, 9.355], [5.064, 7.03, 2.65], [9.422, 0.991, 6.834], [6.924, 0.917, 8.821], [3.959, 9.841, 1.087], [1.404, 5.979, 9.189], [3.341, 8.307, 8.446], [6.757, 0.171, 0.653], [8.709, 4.81, 5.374], [2.562, 7.448, 2.637], [7.023, 1.326, 5.817], [7.756, 5.556, 9.421], [6.643, 6.488, 6.89], [7.012, 2.741, 0.036], [4.276, 10.679, 9.311], [6.677, 9.353, 6.957], [0.571, 8.621, 7.699], [1.5, 8.667, 10.613], [3.909, 6.893, 0.265], [1.998, 1.293, 0.898], [4.362, 2.191, 6.223], [4.018, 7.144, 5.44], [1.768, 10.192, 2.774], [10.429, 7.811, 3.729], [7.108, 7.817, 4.32]], "Sn": [[4.805, 5.723, 6.55], [0.873, 8.268, 2.01], [6.392, 3.369, 1.787], [8.43, 1.167, 10.423], [10.308, 3.771, 4.564], [8.69, 8.695, 3.176], [8.78, 0.569, 5.011], [0.005, 7.972, 5.812], [10.034, 5.816, 10.064], [5.233, 9.234, 8.271], [2.26, 9.692, 7.301], [0.342, 1.726, 7.832], [5.88, 6.104, 9.902], [8.27, 5.325, 7.353], [3.505, 0.624, 2.391], [5.47, 1.368, 10.167], [1.247, 4.928, 7.443], [7.126, 3.443, 4.924], [0.789, 4.607, 1.851], [0.248, 0.925, 2.155]], "Zn": [[6.904, 6.409, 2.818], [5.091, 8.314, 4.344], [5.18, 0.546, 5.596], [3.812, 3.271, 4.642], [2.556, 10.427, 10.357], [6.371, 0.387, 2.549], [2.633, 2.916, 10.508], [2.457, 6.267, 4.423], [7.954, 8.639, 10.588]]}}, "structure_relaxed_by_dft": {"cubic_cell_side_angstrom": 10.672, "positions_angstrom": {"Ga": [[2.552, 7.24, 9.724], [1.651, 0.275, 4.731], [7.86, 1.843, 7.563], [3.537, 2.831, 7.645], [10.607, 9.134, 9.377], [4.053, 8.164, 1.664], [7.601, 8.032, 6.14], [3.869, 5.478, 1.851]], "O": [[0.483, 3.328, 6.302], [2.879, 1.55, 4.021], [7.848, 7.699, 1.648], [7.272, 3.556, 7.128], [0.58, 2.851, 2.897], [7.943, 10.492, 3.365], [1.672, 9.158, 5.383], [3.11, 4.483, 6.711], [5.455, 4.499, 5.124], [10.017, 4.896, 8.202], [4.909, 10.238, 3.691], [9.295, 1.65, 1.39], [4.631, 1.994, 1.298], [0.341, 6.505, 1.149], [8.793, 2.476, 4.277], [4.162, 9.939, 6.645], [10.606, 0.617, 4.159], [9.352, 2.222, 8.943], [9.512, 7.64, 9.734], [1.716, 0.858, 6.56], [6.078, 2.271, 3.444], [0.527, 5.297, 3.701], [10.073, 9.603, 1.771], [7.385, 4.562, 2.995], [9.069, 9.238, 5.377], [4.554, 5.646, 8.541], [3.301, 4.746, 3.454], [6.176, 8.106, 9.716], [1.207, 6.346, 6.014], [9.079, 10.07, 9.815], [1.763, 3.033, 8.545], [9.1, 7.108, 6.753], [5.47, 4.943, 0.905], [2.538, 4.499, 0.892], [10.202, 4.13, 0.392], [1.145, 0.091, 8.954], [4.246, 2.771, 9.344], [5.069, 7.02, 2.655], [9.424, 0.987, 6.827], [6.896, 0.907, 8.806], [3.966, 9.848, 1.081], [1.398, 5.964, 9.175], [3.352, 8.303, 8.433], [6.738, 0.173, 0.652], [8.696, 4.806, 5.37], [2.568, 7.437, 2.633], [7.017, 1.319, 5.809], [7.743, 5.545, 9.42], [6.629, 6.491, 6.893], [7.007, 2.741, 0.036], [4.265, 0.009, 9.293], [6.709, 9.364, 6.974], [0.584, 8.615, 7.687], [1.507, 8.656, 10.599], [3.916, 6.883, 0.27], [1.984, 1.297, 0.893], [4.368, 2.184, 6.208], [4.004, 7.146, 5.444], [1.774, 10.176, 2.769], [10.422, 7.805, 3.723], [7.108, 7.802, 4.314]], "Sn": [[4.795, 5.725, 6.549], [0.876, 8.261, 2.003], [6.379, 3.355, 1.789], [8.412, 1.165, 10.412], [10.29, 3.766, 4.558], [8.683, 8.682, 3.164], [8.769, 0.564, 5.008], [0.013, 7.962, 5.809], [10.021, 5.798, 10.058], [5.243, 9.245, 8.261], [2.273, 9.683, 7.29], [0.34, 1.719, 7.836], [5.87, 6.1, 9.902], [8.256, 5.32, 7.35], [3.496, 0.637, 2.386], [5.458, 1.375, 10.157], [1.238, 4.914, 7.436], [7.113, 3.436, 4.926], [0.797, 4.601, 1.851], [0.244, 0.925, 2.148]], "Zn": [[6.905, 6.383, 2.823], [5.083, 8.306, 4.344], [5.174, 0.547, 5.563], [3.816, 3.271, 4.631], [2.549, 10.419, 10.346], [6.362, 0.379, 2.545], [2.624, 2.922, 10.486], [2.454, 6.262, 4.42], [7.946, 8.616, 10.561]]}}, "run_times": ["r²SCAN response to a field in our DFT code, 4 runs (98 to 103 atoms): 26 to 29 s each on one H100."]}